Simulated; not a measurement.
{"formula": "Mn2Pt4Cu3", "space_group": "C2/m", "property": "relaxed structure and formation energy", "method": {"name": "r²SCAN", "program": "our DFT code", "known_error": "On magnetic metals in our tests, it missed measured formation enthalpies by 0.08 eV per atom and volumes by 2% on average. Its competing phases and elements may have used any of our builds. Put on one zero, their energies agreed within 0.13 meV per atom in nine of ten, but about one magnetic run in fifty ended in another state."}, "notes": ["A learned potential took the relaxation's first steps, and DFT finished it. No distortion of lower symmetry was looked for, except any that an order of spins or orbitals brings, so the crystal may be unstable against one.", "The values with spin–orbit coupling rest on a further run, with no atom moved and the spins started along c. All the others leave it out. In our tests on six compounds, our DFT code and VASP differed by 0.01 eV per atom on average in the coupling's effect on the formation energy.", "The hull is built from a list of measured and predicted phases of these elements, in the same method. Most of those were relaxed by a learned potential and then loosely by DFT, which in a few left the potential's cell as it was.", "In our tests the cohesive energies of 22 transition metals missed by 0.4 eV per atom on average, and a compound carries its elements' errors in proportion.", "The states at the Fermi level are averaged over about 0.1 eV.", "A label such as Pt1 counts that element's sites, in the structure's order.", "The formation energy is relative to antiferromagnetic δ-Mn (lower in r²SCAN than its usual form), fcc Pt and fcc Cu.", "Our list of phases has no other structure of this formula, so none was compared.", "r²SCAN can give a metal moments that are too large, or that the real one lacks, and can choose the wrong order."], "values": {"formation_energy_eV_per_atom": -0.414, "energy_above_hull_meV_per_atom": 33, "cohesive_energy_eV_per_atom": 4.95, "band_gap_eV": 0.0, "states_at_fermi_level_per_eV_per_atom": 0.34, "unenhanced_sommerfeld_coefficient_mJ_per_K2_per_mol_of_atoms": 0.81, "density_g_per_cm3": 14.39, "volume_Å3_per_atom": 13.86, "magnetic_order": "antiferromagnetic", "kind_of_order_is_decided_in_this_method": true, "net_moment_μB_per_formula_unit": 0.0, "formation_energy_with_spin_orbit_eV_per_atom": -0.395, "band_gap_with_spin_orbit_eV": 0.0, "states_at_fermi_level_with_spin_orbit_per_eV_per_atom": 0.36, "dimensions_of_bonding": 3, "is_polar": false, "nearest_neighbours_Å": {"Cu–Cu": 2.59, "Pt–Cu": 2.62, "Mn–Pt": 2.67}, "neighbours": {"Mn": "7 Pt (4 at 2.67, 2 at 2.69 and 1 at 2.72 Å) and 5 Cu (1 at 2.67 and 4 at 2.74 Å) [cuboctahedron]", "Pt1": "6 Cu at 2.62 to 2.72 Å, 3 Mn (2 at 2.67 and 1 at 2.72 Å) and 3 Pt (1 at 2.68 and 2 at 2.76 Å) [cuboctahedron]", "Pt2": "4 Mn (2 at 2.67 and 2 at 2.69 Å), 4 Cu (3 at 2.68 and 1 at 2.70 Å) and 4 Pt (2 at 2.75 and 2 at 2.76 Å) [cuboctahedron]", "Cu1": "8 Pt (6 at 2.68 and 2 at 2.69 Å) and 4 Mn at 2.74 Å [cuboctahedron]", "Cu2": "3 Cu (1 at 2.59 and 2 at 2.71 Å), 6 Pt at 2.62 to 2.72 Å and 3 Mn (1 at 2.67 and 2 at 2.74 Å) [cuboctahedron]"}, "shortest_distances_of_other_pairs_Å": {"Mn–Mn": 3.87}, "lowest_mixture_of_other_formulas": [{"formula": "MnPt2Cu", "space_group": "P4/mmm", "share_of_atoms": 0.667, "formation_energy_eV_per_atom": -0.491, "structure_is_from": "OQMD"}, {"formula": "PtCu3", "space_group": "Pm-3m", "share_of_atoms": 0.222, "formation_energy_eV_per_atom": -0.158, "structure_is_from": "the Materials Project"}, {"formula": "MnPt", "space_group": "P4/mmm", "share_of_atoms": 0.111, "formation_energy_eV_per_atom": -0.76, "structure_is_from": "the Materials Project"}], "energy_above_that_mixture_meV_per_atom": 33}, "structure": {"cell": {"a": 8.367, "b": 3.87, "c": 8.061, "beta": 107.08}, "sites": [["Mn", "4i", 0.3286, 0, 0.7763], ["Pt", "4i", 0.011, 0, 0.3374], ["Pt", "4i", 0.3353, 0, 0.1126], ["Cu", "2a", 0, 0, 0], ["Cu", "4i", 0.3383, 0, 0.4485]], "relaxed_in": "r²SCAN", "before_relaxation": {"source": "a calculated one from the Alexandria database", "space_group": "C2/m", "cell": {"a": 8.394, "b": 3.915, "c": 8.078, "beta": 106.12}, "sites": [["Mn", "4i", 0.3286, 0, 0.7766], ["Pt", "4i", 0.0098, 0, 0.3362], ["Pt", "4i", 0.3353, 0, 0.1122], ["Cu", "2a", 0, 0, 0], ["Cu", "4i", 0.3378, 0, 0.4496]]}}, "run_times": {"relaxation_and_ground_state": ["The learned potential PET-OMat, first guess at the structure, which DFT may not use (9 atoms): 12 s on 4 vCPUs (AMD EPYC).", "Our DFT code, r²SCAN single point (9 atoms, 72 k-points, spin-polarised): 15 s on 4 vCPUs (AMD EPYC).", "Our DFT code, r²SCAN single point, 17 runs (spin-polarised): from 10 s (9 atoms, 288 k-points, light settings) to 52 s (18 atoms, 405 k-points) on 16 vCPUs (AMD EPYC), summing to 5.9 min.", "Our DFT code, r²SCAN relaxation, 2 runs (spin-polarised, 5 steps): 19 s (9 atoms, 300 k-points) and 32 s (18 atoms, 160 k-points) on 16 vCPUs (AMD EPYC).", "Our DFT code, r²SCAN single point with band energies (18 atoms, 405 k-points, bands at 282 k-points, spin-polarised): 1.7 min on 16 vCPUs (AMD EPYC).", "Our DFT code, r²SCAN single point with density of states (18 atoms, 96 k-points, 768-point k-mesh for the density of states, spin-polarised): 49 s on 16 vCPUs (AMD EPYC).", "Our DFT code, r²SCAN+SOC single point with density of states (18 atoms, 96 k-points, 768-point k-mesh for the density of states): 2.8 min on 16 vCPUs (AMD EPYC).", "Together these used 3.2 vCPU-hours."]}}